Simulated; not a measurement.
{"material": "amorphous SiO₂/largely crystalline HfO₂ with an oxide layer of 75% Sn and 25% Li", "family": "dipole layers between amorphous silica and largely crystalline hafnia", "design": {"dopant": "Sn", "codopant": "Li", "share": 25}, "added_cations_1e14_per_cm2": {"Li": 1.81, "Sn": 5.44}, "method": "Learned potentials made this structure. NEP89 quenched the two films, and PET-MAD relaxed them, and then, with every mass set to 25 u, melted the middle of the stack at 5000 K, held it at 3200 K for 4.5 ps, cooled it to 1400 K in 9 ps and then to 100 K, and relaxed it. r²SCAN at 500 eV (PAW, Γ point, dipole correction) then relaxed it for up to 12 steps, towards 0.12 eV/Å. Atoms tagged 0 stayed where the potentials put them, and those tagged 2 moved as one body. The undoped stacks' and crystalline oxides' values were calculated beforehand in the DFT code, with the same PAW files. A threshold shift is the vacuum step of a blank, which is the same stack with a layer of HfO₂, less this stack's.", "check_against_measurements": "This method missed its check: for six elements, differences between mean shifts were 0.32 V off, where 0.25 was allowed and predicting no change gives 0.44. That supports a large change's direction, and not its size. The other quantities are unchecked. No measured shift was compared for Li. No measured shift was compared for Sn.", "limits": "There is no silicon channel, gate metal or fixed charge, and the layer was put at the interface by hand. The potentials have no explicit long-range electrostatics. PET-MAD's energies favour large dipoles more than r²SCAN's do, so it probably exaggerates differences between layers. The slab's free faces can set its gap. The melt's height is fixed by an assumed volume for each oxide, which the added thickness mostly repeats.", "note": "This is one small glass. Its step scatters from glass to glass by 0.6 to 1.2 V, depending on the layer, so only the mean of many is a prediction. A state's shares are as the DFT code divides it among the atoms, and another division would give other shares.", "zero_of_the_shifts": "The blank only adds HfO₂ to HfO₂, which should shift nothing, yet its vacuum step lies 0.26 ± 0.05 V from that of the stack with no layer, for an unknown cause. So the zero of these shifts is unsure by about that much, and those from the blank were mostly more negative than the measured ones.", "threshold_shift_of_all_cells_V": {"mean": -0.307, "standard_error": 0.076, "cells": 122, "mean_from_the_stack_with_no_layer": -0.059}, "r2SCAN": {"vacuum_step_hafnia_less_silica_eV": -0.565, "slab_gap_eV": 3.062, "highest_filled_state_shares": {"O": 0.95, "Si": 0.0, "Hf": 0.04, "Sn": 0.01, "Li": 0.0}, "lowest_empty_state_shares": {"O": 0.59, "Si": 0.03, "Hf": 0.06, "Sn": 0.32, "Li": 0.01}, "threshold_shift_V": -0.824, "largest_force_left_eV_per_angstrom": 0.058, "dopants": {"Li": {"effective_coordination_number": 2.72, "oxygen_bond_angstrom": 1.899, "share_of_its_oxygens_on_Si": 1.0, "share_of_its_oxygens_on_Hf": 0.0}, "Sn": {"effective_coordination_number": 4.85, "oxygen_bond_angstrom": 2.009, "share_of_its_oxygens_on_Si": 0.44, "share_of_its_oxygens_on_Hf": 0.59}}, "Si_O_Si_bridges": 39, "oxygens_on_one_Si": 18, "O_O_bonds": 0}, "structure_from_the_learned_potentials": {"cell_angstrom": [10.5, 10.5, 29.0], "elements": "O O O Si O O Si Si O O O O O O Si O O Si Si O O O Si O O Si Si Si Si O O O Si Si O O O O O O O O O Si O Si O O O O O O Si Si Si O Si O Si O Si O O Si O Si Si O O O O O O O Hf O O O Hf O O O Hf O O O O Hf Hf Hf O Hf Hf Hf O Hf Hf O Hf O Hf Hf O O O Hf Hf O O O O O Hf O O O Hf O O O Hf Hf O Hf O Hf Hf O O O O O O O O O Hf O O O O O O O O O Sn Sn O Sn O Li O O Sn O Sn O O Sn O Li O O O", "tags": "001010111011001110000110000011110101011110001100110011000111111100001100212122211211121222112121112111212212211112122212222121111112221122221212111111111111111111111", "positions_angstrom": [[1.993, 1.491, 9.048], [4.124, 2.274, 7.652], [10.184, 1.594, 16.098], [9.264, 4.665, 6.127], [8.493, 10.335, 10.826], [5.684, 2.677, 5.62], [5.171, 10.385, 9.624], [3.86, 4.044, 11.453], [8.663, 3.19, 17.715], [8.797, 4.752, 7.682], [8.637, 0.232, 13.606], [0.857, 5.751, 9.876], [2.145, 7.383, 8.112], [10.11, 0.345, 8.804], [6.658, 5.245, 11.254], [5.784, 8.414, 12.818], [3.402, 3.23, 10.08], [0.971, 0.713, 8.041], [4.201, 2.12, 6.046], [4.209, 0.537, 5.684], [8.827, 8.846, 6.137], [4.367, 3.123, 12.663], [8.574, 0.576, 9.322], [0.707, 1.694, 6.758], [6.186, 9.282, 6.116], [2.077, 8.446, 6.879], [9.853, 7.606, 6.447], [4.667, 9.713, 6.504], [0.519, 2.462, 12.456], [9.513, 8.706, 16.233], [7.18, 4.593, 12.648], [7.397, 4.647, 9.921], [0.854, 7.152, 9.076], [7.12, 4.926, 14.27], [7.365, 2.613, 7.751], [5.137, 4.875, 10.975], [4.688, 10.034, 8.093], [6.039, 9.134, 10.206], [2.273, 8.56, 12.72], [1.02, 8.371, 10.137], [10.335, 1.14, 11.835], [10.065, 7.369, 8.073], [2.804, 2.816, 5.473], [7.881, 3.848, 8.668], [3.704, 10.332, 10.452], [7.564, 2.939, 16.495], [1.689, 9.894, 7.484], [1.978, 3.761, 7.75], [0.345, 3.806, 11.524], [6.872, 6.822, 11.148], [3.549, 8.567, 6.204], [7.71, 10.076, 8.14], [0.456, 2.924, 15.399], [1.058, 5.266, 11.437], [2.926, 2.761, 8.618], [8.186, 3.61, 5.454], [1.425, 3.113, 6.364], [5.862, 1.252, 9.923], [9.405, 10.358, 12.226], [10.185, 8.968, 12.646], [5.739, 7.979, 11.274], [5.642, 5.088, 14.893], [2.062, 1.973, 12.526], [0.844, 7.899, 13.142], [9.304, 6.249, 5.71], [7.235, 2.443, 6.128], [7.643, 9.903, 6.53], [7.726, 0.898, 5.838], [8.494, 2.254, 9.657], [2.628, 5.038, 11.789], [0.268, 4.088, 5.794], [0.856, 7.983, 5.895], [8.104, 4.983, 23.493], [3.754, 10.273, 17.888], [1.559, 3.231, 23.117], [4.251, 8.35, 15.774], [8.101, 1.484, 23.489], [0.088, 10.232, 21.732], [9.474, 8.481, 22.019], [6.215, 3.387, 17.344], [4.702, 2.209, 15.562], [0.086, 3.233, 21.73], [8.726, 0.096, 15.615], [0.858, 3.151, 18.114], [6.596, 5.108, 19.564], [2.811, 10.238, 21.534], [3.956, 8.523, 19.89], [1.56, 10.232, 23.12], [1.56, 6.73, 23.113], [6.811, 6.731, 23.121], [6.206, 10.25, 17.902], [2.487, 3.323, 19.447], [4.226, 8.483, 22.016], [2.468, 10.186, 19.445], [2.854, 8.484, 23.486], [7.644, 10.317, 19.396], [2.63, 6.674, 19.45], [9.033, 6.524, 17.716], [6.807, 3.231, 23.118], [9.181, 4.912, 19.761], [7.608, 3.453, 19.517], [2.6, 7.088, 16.014], [0.411, 1.482, 23.546], [1.139, 7.613, 14.707], [2.854, 4.981, 23.484], [9.474, 1.482, 22.018], [10.401, 1.403, 18.312], [5.663, 8.485, 23.546], [5.336, 3.23, 21.728], [3.97, 1.482, 19.85], [8.865, 0.009, 17.829], [10.39, 2.876, 13.869], [4.998, 1.447, 18.112], [2.813, 6.733, 21.53], [3.727, 7.008, 17.813], [5.338, 6.733, 21.731], [4.221, 1.481, 22.018], [0.413, 4.984, 23.543], [1.442, 1.423, 19.714], [8.062, 10.232, 21.535], [6.809, 10.232, 23.118], [9.472, 4.982, 22.018], [8.104, 8.482, 23.491], [7.951, 7.442, 16.078], [0.413, 8.479, 23.544], [7.668, 6.749, 19.38], [5.085, 8.557, 18.162], [3.717, 3.138, 17.863], [7.074, 9.176, 15.358], [9.141, 1.494, 19.91], [9.134, 8.483, 19.682], [8.061, 6.732, 21.535], [0.088, 6.731, 21.724], [5.662, 4.982, 23.543], [6.585, 1.668, 19.434], [4.214, 0.207, 13.618], [4.225, 4.981, 22.014], [5.66, 1.481, 23.544], [2.807, 3.227, 21.531], [2.853, 1.483, 23.494], [3.762, 4.974, 19.962], [8.058, 3.235, 21.534], [6.584, 8.479, 19.676], [5.34, 10.233, 21.725], [0.058, 4.386, 16.001], [2.039, 2.58, 15.332], [4.524, 4.069, 16.23], [10.447, 8.455, 18.126], [7.854, 3.773, 15.154], [2.81, 8.661, 10.881], [1.342, 5.131, 19.392], [7.056, 1.955, 11.026], [7.944, 6.295, 14.521], [6.586, 7.217, 17.506], [5.285, 9.333, 14.439], [0.966, 10.184, 17.922], [10.402, 4.945, 17.944], [4.27, 7.387, 10.857], [7.359, 1.415, 16.072], [3.437, 1.963, 14.032], [1.416, 8.378, 19.625], [2.878, 1.403, 10.936], [0.53, 6.455, 12.399], [1.139, 6.892, 17.484], [3.058, 5.262, 15.736]]}, "structure_after_r2SCAN": {"cell_angstrom": [10.5, 10.5, 29.0], "elements": "O O O Si O O Si Si O O O O O O Si O O Si Si O O O Si O O Si Si Si Si O O O Si Si O O O O O O O O O Si O Si O O O O O O Si Si Si O Si O Si O Si O O Si O Si Si O O O O O O O Hf O O O Hf O O O Hf O O O O Hf Hf Hf O Hf Hf Hf O Hf Hf O Hf O Hf Hf O O O Hf Hf O O O O O Hf O O O Hf O O O Hf Hf O Hf O Hf Hf O O O O O O O O O Hf O O O O O O O O O Sn Sn O Sn O Li O O Sn O Sn O O Sn O Li O O O", "tags": "001010111011001110000110000011110101011110001100110011000111111100001100212122211211121222112121112111212212211112122212222121111112221122221212111111111111111111111", "positions_angstrom": [[1.993, 1.491, 9.048], [4.124, 2.274, 7.652], [9.744, 1.841, 15.911], [9.264, 4.665, 6.127], [8.331, 10.433, 10.731], [5.684, 2.677, 5.62], [5.099, 10.44, 9.626], [3.705, 4.109, 11.453], [8.249, 3.384, 17.549], [8.797, 4.752, 7.682], [8.398, 0.326, 13.448], [0.83, 5.738, 9.804], [2.145, 7.383, 8.112], [10.11, 0.345, 8.804], [6.495, 5.291, 11.142], [5.311, 8.403, 12.716], [3.321, 3.252, 10.093], [0.971, 0.713, 8.041], [4.201, 2.12, 6.046], [4.209, 0.537, 5.684], [8.827, 8.846, 6.137], [4.172, 3.215, 12.695], [8.556, 0.63, 9.251], [0.707, 1.694, 6.758], [6.186, 9.282, 6.116], [2.077, 8.446, 6.879], [9.853, 7.606, 6.447], [4.667, 9.713, 6.504], [0.275, 2.569, 12.332], [9.058, 8.954, 16.066], [7.011, 4.642, 12.529], [7.232, 4.687, 9.82], [0.854, 7.152, 9.076], [6.794, 5.111, 14.093], [7.365, 2.613, 7.751], [4.957, 4.96, 10.94], [4.688, 10.034, 8.093], [5.972, 9.208, 10.232], [2.094, 8.521, 12.692], [0.965, 8.383, 10.118], [10.176, 1.197, 11.753], [10.065, 7.369, 8.073], [2.804, 2.816, 5.473], [7.881, 3.848, 8.668], [3.623, 10.375, 10.449], [7.178, 3.192, 16.299], [1.689, 9.894, 7.484], [1.978, 3.761, 7.75], [0.132, 3.875, 11.363], [6.718, 6.874, 11.105], [3.549, 8.567, 6.204], [7.71, 10.076, 8.14], [0.068, 3.146, 15.236], [0.902, 5.298, 11.371], [2.926, 2.761, 8.618], [8.186, 3.61, 5.454], [1.425, 3.113, 6.364], [5.769, 1.323, 9.905], [9.221, 10.438, 12.119], [9.989, 9.042, 12.453], [5.554, 7.994, 11.177], [5.274, 5.175, 14.626], [1.831, 2.142, 12.434], [0.581, 7.953, 12.999], [9.304, 6.249, 5.71], [7.235, 2.443, 6.128], [7.643, 9.903, 6.53], [7.726, 0.898, 5.838], [8.498, 2.329, 9.626], [2.45, 5.073, 11.798], [0.268, 4.088, 5.794], [0.856, 7.983, 5.895], [7.492, 5.278, 23.267], [3.2, 10.528, 17.647], [0.948, 3.525, 22.891], [3.793, 8.566, 15.62], [7.49, 1.778, 23.262], [-0.524, 10.526, 21.506], [8.863, 8.775, 21.792], [5.861, 3.741, 17.127], [4.261, 2.363, 15.595], [-0.526, 3.527, 21.504], [8.296, 0.35, 15.46], [0.397, 3.412, 17.88], [6.036, 5.389, 19.332], [2.199, 10.533, 21.308], [3.381, 8.819, 19.656], [0.949, 10.526, 22.893], [0.949, 7.024, 22.887], [6.199, 7.025, 22.895], [5.669, 10.505, 17.632], [1.979, 3.596, 19.228], [3.615, 8.778, 21.789], [1.916, 10.482, 19.226], [2.243, 8.778, 23.259], [7.077, 10.6, 19.159], [2.061, 6.948, 19.236], [8.533, 6.74, 17.478], [6.196, 3.525, 22.892], [8.606, 5.192, 19.529], [7.039, 3.722, 19.283], [2.173, 7.273, 15.847], [-0.2, 1.777, 23.319], [0.684, 7.759, 14.584], [2.243, 5.275, 23.257], [8.862, 1.776, 21.792], [9.859, 1.701, 18.143], [5.052, 8.78, 23.319], [4.725, 3.525, 21.501], [3.372, 1.75, 19.596], [8.325, 0.31, 17.614], [10.065, 3.041, 13.684], [4.429, 1.674, 17.838], [2.201, 7.027, 21.303], [3.247, 7.211, 17.637], [4.727, 7.028, 21.505], [3.61, 1.775, 21.792], [-0.198, 5.279, 23.317], [0.861, 1.704, 19.536], [7.45, 10.526, 21.308], [6.198, 10.526, 22.891], [8.861, 5.276, 21.792], [7.493, 8.776, 23.265], [7.5, 7.68, 15.871], [-0.198, 8.773, 23.318], [7.128, 7.004, 19.146], [4.553, 8.813, 17.947], [3.301, 3.495, 17.701], [6.65, 9.424, 15.14], [8.543, 1.777, 19.698], [8.572, 8.757, 19.43], [7.449, 7.026, 21.309], [-0.523, 7.025, 21.497], [5.051, 5.276, 23.316], [6.008, 1.94, 19.162], [3.828, 0.376, 13.484], [3.614, 5.276, 21.787], [5.049, 1.775, 23.318], [2.196, 3.522, 21.304], [2.242, 1.778, 23.267], [3.191, 5.269, 19.748], [7.447, 3.53, 21.307], [6.025, 8.746, 19.439], [4.729, 10.527, 21.499], [-0.321, 4.632, 15.787], [1.648, 2.766, 15.211], [4.16, 4.335, 16.072], [9.948, 8.712, 17.931], [7.595, 4.073, 15.034], [2.728, 8.707, 10.886], [0.777, 5.392, 19.198], [7.04, 1.916, 10.999], [7.476, 6.562, 14.293], [6.1, 7.496, 17.257], [4.859, 9.465, 14.264], [0.415, 10.467, 17.73], [9.9, 5.189, 17.721], [4.136, 7.417, 10.59], [6.92, 1.707, 15.788], [3.095, 2.122, 13.995], [0.849, 8.659, 19.434], [2.771, 1.451, 10.95], [0.303, 6.497, 12.276], [0.67, 7.14, 17.31], [2.7, 5.485, 15.469]]}, "run_times": ["melt and quench of 2 cells with the learned potential PET-MAD, 64 runs (165 atoms): 2,043 to 7,352 s each on 4 vCPUs (AMD EPYC, Intel Xeon).", "r²SCAN relaxation, 126 runs (165 atoms): 115 to 735 s each on 16 vCPUs (AMD EPYC, Intel Xeon).", "HSE06 single point, 3 runs (165 atoms): 440 to 572 s each on 16 vCPUs (AMD EPYC)."]}